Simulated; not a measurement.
{"formula": "Ca5Ge2P", "space_group": "Pbam", "property": "orbital make-up of the electronic states", "method": {"name": "r²SCAN, with Löwdin's projections of the states", "program": "our DFT code", "known_error": "In our tests on 61 crystals, our DFT code and VASP agreed within 0.05 eV on a centre and 1 point on a share nine times in ten, but another choice of orbitals often changes a share by 10 to 60% of itself, and typically moves a centre by 0.1 eV, or by 0.3 for an early metal's d and 0.7 for a metal's p."}, "notes": ["Our DFT code projects the states on free atoms' orbitals, made orthogonal by Löwdin's method, and our own script averages over energy, so counts and shares are approximate.", "A shell's centre is the mean energy of the middle 80% of its filled states, over all its element's atoms, and its marks are the means around their 10% and 90% points. Its count includes its share of the bonds, so a formally empty shell has one too.", "Energies are from the Fermi level, and states are counted down to −17 eV. A shell may have gaps between its marks, so its centre is a mean and needn't be a level. Weight in a distant band can pull a mark far out, and the centre too.", "Densities of states are of both spins, and are converged to about 5%, except beside narrow peaks and in dips. Those at the Fermi level are averaged over about 0.1 eV, so beside a steep edge they take in its tail.", "The rest of the states lies in shells that aren't named, such as most elements' outer s, or in no orbital, as between the atoms. Most metals' empty p shells aren't projected on, so their neighbours' counts and shares take in part of that weight.", "The empty d shell of Ca is projected on for the shares, and not for the counts.", "The d shell of Ca is wide enough to take in part of the neighbours' states, so its weight at the Fermi level can be too high."], "values": {"filled_shells": {"Ge 4s": {"electrons_per_atom": 1.7, "centre_eV": -7.51, "lower_mark_eV": -7.9, "upper_mark_eV": -6.2}, "Ge 4p": {"electrons_per_atom": 4.2, "centre_eV": -1.13, "lower_mark_eV": -2.4, "upper_mark_eV": -0.4}, "P 3p": {"electrons_per_atom": 5.0, "centre_eV": -2.25, "lower_mark_eV": -3.0, "upper_mark_eV": -1.3}}, "states_at_the_fermi_level_per_eV_per_atom": 0.14, "mean_states_per_eV_per_atom_in_ranges_from_the_fermi_level": {"−1.5 to 0 eV": 0.69, "−0.3 to 0 eV": 0.21, "0 to 0.3 eV": 0.15, "0 to 1.5 eV": 0.35}, "shares_at_the_fermi_level_percent": {"Ge 4p": 60, "Ca 3d": 33, "Ge 4s": 1, "P 3p": 1, "the rest": 5}, "states_at_the_fermi_level_per_eV_per_atom_of_its_element": {"Ca 3d": 0.072, "Ge 4s": 0.006, "Ge 4p": 0.33, "P 3p": 0.011}}, "structure": {"cell": {"a": 8.239, "b": 13.077, "c": 4.14}, "sites": [["Ca", "2a", 0, 0, 0], ["Ca", "4g", 0.1759, 0.308, 0], ["Ca", "4h", 0.1636, 0.5998, 0.5], ["Ge", "4h", 0.0248, 0.8247, 0.5], ["P", "2c", 0, 0.5, 0]], "relaxed_in": "r²SCAN", "starting_structure": "a calculated one from the Alexandria database"}, "ground_state": {"method": "r²SCAN", "program": "our DFT code", "energy_above_hull_meV_per_atom": 63, "magnetic_order": "none"}, "notes_on_the_results": {"notes": ["Within 1.5 eV of the Fermi level the density of states, per eV and atom and averaged over about 0.1 eV, is highest (1.03) at −0.45 eV. It stays above half of that from −1.78 to −0.28 eV, which reaches beyond those 1.5 eV. Within 1.5 eV of the Fermi level it is lowest (0.12) at +0.60 eV."]}, "run_times": {"this_property": ["Our DFT code, r²SCAN single point with density of states, 2 runs (16 atoms, 135 k-points, 640-point k-mesh for the density of states): 25 to 79 s each on 16 vCPUs.", "Of these, the runs added for the analysis of the shells (methods run: r²SCAN) used 21 vCPU-minutes.", "Of these, the runs added for the analysis of the Fermi level (methods run: r²SCAN) used 6.7 vCPU-minutes.", "A calculation may also rest on runs that weren't added for it."]}}